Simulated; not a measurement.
{"formula": "SrNi4Ga6", "space_group": "P-6m2", "property": "relaxed structure and formation energy", "method": {"name": "r²SCAN", "program": "dft", "known_error": "On alloys and other crystals with few anions or none in our tests, it missed measured formation enthalpies by 0.05 eV per atom and volumes by 1.5% on average. Its competing phases and elements may have used any of our builds. Put on one zero, their energies agreed within 0.13 meV per atom in nine of ten, but about one magnetic run in fifty ended in another state."}, "notes": ["A learned potential took the relaxation's first steps, and DFT finished it. No distortion of lower symmetry was looked for, except any that an order of spins or orbitals brings, so the crystal may be unstable against one.", "The hull is built from a list of measured and predicted phases of these elements, in the same method. Most of those were relaxed by a learned potential and then loosely by DFT, which in a few left the potential's cell as it was.", "In our tests the cohesive energies of 22 transition metals missed by 0.4 eV per atom on average, and a compound carries its elements' errors in proportion.", "The states at the Fermi level are averaged over about 0.1 eV.", "A label such as Ni1 counts that element's sites, in the structure's order.", "The formation energy is relative to fcc Sr (ferromagnetic in r²SCAN, unlike the real metal; the moments lower that metal by about 8 meV per Sr atom), ferromagnetic fcc Ni and α-Ga.", "Our list of phases has no other structure of this formula, so none was compared."], "structure": {"cell": {"a": 6.952, "c": 3.964}, "sites": [["Sr", "1a", 0, 0, 0], ["Ni", "1c", "1/3", "2/3", 0], ["Ni", "3k", 0.786, 0.214, 0.5], ["Ga", "3j", 0.5345, 0.4655, 0], ["Ga", "3k", 0.2011, 0.7989, 0.5]], "relaxed_in": "r²SCAN", "before_relaxation": {"source": "a calculated one from the Alexandria database", "space_group": "P-6m2", "cell": {"a": 7.035, "c": 4.015}, "sites": [["Sr", "1a", 0, 0, 0], ["Ni", "1c", "1/3", "2/3", 0], ["Ni", "3k", 0.7872, 0.2128, 0.5], ["Ga", "3j", 0.5346, 0.4654, 0], ["Ga", "3k", 0.2, 0.8, 0.5]]}}, "values": {"formation_energy_eV_per_atom": -0.389, "energy_above_hull_meV_per_atom": 81, "cohesive_energy_eV_per_atom": 3.79, "band_gap_eV": 0.0, "states_at_fermi_level_per_eV_per_atom": 0.34, "unenhanced_sommerfeld_coefficient_mJ_per_K2_per_mol_of_atoms": 0.79, "density_g_per_cm3": 7.41, "volume_Å3_per_atom": 15.08, "magnetic_order": "none", "dimensions_of_bonding": 3, "is_polar": false, "nearest_neighbours_Å": {"Ni–Ga": 2.42, "Ni–Ni": 2.49, "Sr–Ga": 3.13}, "neighbours": {"Sr": "12 Ga (6 at 3.13 and 6 at 3.50 Å) and 6 Ni at 3.25 Å", "Ni1": "9 Ga (3 at 2.42 and 6 at 2.54 Å)", "Ni2": "2 Ni at 2.49 Å, 6 Ga at 2.50 Å and 2 Sr at 3.25 Å", "Ga1": "5 Ni (1 at 2.42 and 4 at 2.50 Å), 6 Ga (2 at 2.76 and 4 at 2.91 Å) and 2 Sr at 3.50 Å", "Ga2": "4 Ni (2 at 2.50 and 2 at 2.54 Å), 6 Ga (2 at 2.76 and 4 at 2.91 Å) and 2 Sr at 3.13 Å"}, "shortest_distances_of_other_pairs_Å": {"Sr–Sr": 3.96}, "lowest_mixture_of_other_formulas": [{"formula": "SrNi2Ga3", "space_group": "Cmcm", "share_of_atoms": 0.545, "formation_energy_eV_per_atom": -0.506, "structure_is_by_analogy": true}, {"formula": "Ni2Ga3", "space_group": "P-3m1", "share_of_atoms": 0.455, "formation_energy_eV_per_atom": -0.426, "structure_is_from": "the Materials Project"}], "energy_above_that_mixture_meV_per_atom": 81}, "notes_on_the_results": {"notes": ["No lower state came from starting with parallel or opposed spins."]}, "run_times": {"relaxation_and_ground_state": ["The learned potential PET-OMat, first guess at the structure, which DFT may not use (11 atoms): 7 s on 4 vCPUs (Intel Xeon).", "r²SCAN single point, 10 runs (11 atoms): from 9 s (250 k-points, light settings) to 37 s (225 k-points, spin-polarised, light settings) on 4 vCPUs, summing to 3.1 min.", "r²SCAN single point, 4 runs (22 atoms, spin-polarised, light settings): from 14 s (5×5×5 k-mesh) to 34 s (162 k-points) on 16 vCPUs (AMD EPYC), summing to 1.8 min.", "r²SCAN relaxation (11 atoms, 270 k-points, 5 steps): 9 s on 16 vCPUs (AMD EPYC).", "r²SCAN single point with band energies (11 atoms, 360 k-points, bands at 144 k-points): 16 s on 16 vCPUs (AMD EPYC).", "Together these used 49 vCPU-minutes."]}}